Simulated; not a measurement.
{"formula": "ScFe12", "space_group": "I4/mmm", "property": "relaxed structure and formation energy", "method": {"name": "r²SCAN", "program": "dft", "known_error": "On magnetic metals in our tests, it missed measured formation enthalpies by 0.08 eV per atom and volumes by 2% on average. Its competing phases and elements may have used any of our builds. Put on one zero, their energies agreed within 0.13 meV per atom in nine of ten, but about one magnetic run in fifty ended in another state."}, "notes": ["A learned potential took the relaxation's first steps, and DFT finished it. No distortion of lower symmetry was looked for, except any that an order of spins or orbitals brings, so the crystal may be unstable against one.", "The hull is built from a list of measured and predicted phases of these elements, in the same method. Most of those were relaxed by a learned potential and then loosely by DFT, which in a few left the potential's cell as it was.", "In our tests the cohesive energies of 22 transition metals missed by 0.4 eV per atom on average, and a compound carries its elements' errors in proportion.", "The states at the Fermi level are averaged over about 0.1 eV.", "A label such as Fe1 counts that element's sites, in the structure's order.", "The formation energy is relative to hcp Sc (ferromagnetic in r²SCAN, unlike the real metal; the moments lower that metal by about 40 meV per Sc atom) and ferromagnetic bcc Fe.", "Our list of phases has no other structure of this formula, so none was compared.", "r²SCAN puts the magnetic metals Cr, Fe and Co too low in energy beside many of their compounds, so one that has been made can seem unstable, most of all where that element is among its competing phases. In our tests, the formation energies of CoSb, Co₂P, Zr₂Co, HfCo₂, FeGe, FeSi and Cr₃Si lay about 0.1 to 0.2 eV per atom above measured ones, but those of Pt's alloys with Cr or Fe (CrPt₃, FePt, FePt₃ and Fe₃Pt) lay about as far below.", "r²SCAN can give a metal moments that are too large, or that the real one lacks, and can choose the wrong order."], "structure": {"cell": {"a": 8.358, "c": 4.755}, "sites": [["Sc", "2a", 0, 0, 0], ["Fe", "8f", 0.25, 0.25, 0.25], ["Fe", "8i", 0.3572, 0, 0], ["Fe", "8j", 0.2845, 0.5, 0]], "relaxed_in": "r²SCAN", "before_relaxation": {"source": "a guess, made by putting other elements into another crystal's structure, and relaxing or resizing it with learned potentials", "space_group": "I4/mmm", "cell": {"a": 8.407, "c": 4.717}, "sites": [["Sc", "2a", 0, 0, 0], ["Fe", "8f", 0.25, 0.25, 0.25], ["Fe", "8i", 0.3576, 0, 0], ["Fe", "8j", 0.2825, 0.5, 0]]}}, "values": {"formation_energy_eV_per_atom": 0.021, "energy_above_hull_meV_per_atom": 60, "cohesive_energy_eV_per_atom": 4.6, "band_gap_eV": 0.0, "states_at_fermi_level_per_eV_per_atom": 0.48, "unenhanced_sommerfeld_coefficient_mJ_per_K2_per_mol_of_atoms": 1.13, "density_g_per_cm3": 7.15, "volume_Å3_per_atom": 12.77, "magnetic_order": "ferrimagnetic", "kind_of_order_is_decided_in_this_method": true, "net_moment_μB_per_formula_unit": 30.3, "dimensions_of_bonding": 3, "is_polar": false, "nearest_neighbours_Å": {"Fe–Fe": 2.38, "Sc–Fe": 2.98}, "neighbours": {"Sc": "20 Fe (8 at 2.98, 4 at 2.99 and 8 at 3.19 Å)", "Fe1": "10 Fe (2 at 2.38, 4 at 2.42 and 4 at 2.57 Å) and 2 Sc at 3.19 Å [icosahedron]", "Fe2": "13 Fe at 2.39 to 2.92 Å and 1 Sc at 2.99 Å", "Fe3": "10 Fe (4 at 2.42, 2 at 2.55 and 4 at 2.66 Å) and 2 Sc at 2.98 Å [distorted icosahedron]"}, "lowest_mixture_of_other_formulas": [{"formula": "Fe", "share_of_atoms": 0.628}, {"formula": "Sc6Fe23", "space_group": "Fm-3m", "share_of_atoms": 0.372, "formation_energy_eV_per_atom": -0.105, "structure_is_by_analogy": true}], "energy_above_that_mixture_meV_per_atom": 60}, "notes_on_the_results": {"notes": ["The relaxed crystal is itself among the listed phases, one built by analogy with a form of YFe₁₂."]}, "run_times": {"relaxation_and_ground_state": ["The learned potential PET-OMat, first guess at the structure, which DFT may not use (13 atoms): 8 s on 4 vCPUs (Intel Xeon).", "r²SCAN single point, 2 runs (13 atoms, spin-polarised): 25 s (81 k-points) and 2.9 min (256 k-points, light settings) on 4 vCPUs.", "r²SCAN single point (13 atoms, 256 k-points, spin-polarised, light settings): 4.7 min on 16 vCPUs (AMD EPYC).", "r²SCAN relaxation, 3 runs (spin-polarised): from 19 s (13 atoms, 256 k-points, 6 steps) to 49 s (26 atoms, 128 k-points, 7 steps) on 16 vCPUs, summing to 1.7 min.", "r²SCAN single point, 5 runs (13 atoms, 256 k-points, light settings): from 34 s to 65 s (spin-polarised) on 4 vCPUs (Intel Xeon), summing to 4.3 min.", "r²SCAN single point, 16 runs (spin-polarised): from 11 s (13 atoms, 256 k-points, light settings) to 41 s (26 atoms, 252 k-points) on 16 vCPUs, summing to 5.7 min.", "r²SCAN single point with band energies (13 atoms, 648 k-points, bands at 140 k-points, spin-polarised): 22 s on 16 vCPUs (AMD EPYC).", "Together these used 3.8 vCPU-hours."]}}